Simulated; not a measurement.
{"material": "HfO2 with Sr on 3.12% of the cation sites, compensating vacancies on 1.56% of the O sites and uncompensated vacancies on 1.56% of the O sites, stress-free", "series": ["HfO2 with 1 Sr on cation sites, 1 anion vacancy and n uncompensated anion vacancies, in a cell of 32 formula units, stress-free: the number n changes", "Fluorite oxides with 1 Sr on cation sites, 1 anion vacancy and 1 uncompensated anion vacancy, in a cell of 32 formula units, stress-free: the host changes", "HfO2 with 1 X on cation sites, 1 anion vacancy and 1 uncompensated anion vacancy, in a cell of 32 formula units, stress-free: the element X changes"], "method": "Plane-wave PAW DFT in our DFT code, with static nuclei, in a neutral periodic cell of 32 formula units, Hf31SrO62. Structures were searched with the learned potential PET-MAD, which also proposed the steps, and relaxed on r²SCAN+rVV10's forces at the k-point (¼, ¼, ¼). Values in r²SCAN, PBEsol and LDA are each relaxed again in that functional, on its own lattice, and HSE06's are single points on the r²SCAN+rVV10 structures. Energies, gaps and charges are taken on four k-points that include Γ, after a search for lower electronic states, which also tries spin in the main method, and in the others if the gap is narrow. A gap is between the last filled and the first empty level there, a defect's included. The smooth cutoff is centred at 570 eV, or 510 eV in HSE06. The cell's edges are free and its angles held, but for the monoclinic phase's own. The polar phase's long axis is a, its polar and spacer layers alternate along b, and its polar axis is c. Space groups are those of the pure oxides. Each phase was tested for a plateau by relaxing its atoms further, towards 0.001 eV/Å, and then its cell if they moved, and any fall of over 0.5 meV per formula unit was kept. The cations are in one fixed quasi-random arrangement. Coordinations are Hoppe's effective ones, with their weighted bond lengths. PET-MAD tried each compensating vacancy or guest anion on each site in turn, separately in each stress-free phase. Uncompensated vacancies were put in one at a time, and r²SCAN+rVV10 tried each on every distinct site of each stress-free phase. The search for the tetragonal phase leans against forms in which Hf and Zr lose their eighth bond, and of two searches for a sevenfold phase, one that keeps it whole is preferred to one that half collapses. Two cells' levels are lined up by the mean electrostatic potential at their O atoms. There is no vibrational, surface or interface energy.", "known_errors": ["The checks against measurements give mean differences, for r²SCAN+rVV10 unless another method is named. Our marks were set beforehand. A value's is in brackets, and changes between compositions or stresses have to be within 50% of their size, with 80% going the right way.", "The polar phase's lattice constants, against measured ones of HfO2 with Ce, Y or Zr and of ZrO2: 0.6% off on 16 values (mark 1%). This met our marks.", "The HSE06 gap, against a film of Hf0.5Zr0.5O2: 6% too high on 1 value (mark 10%). This met our marks.", "The tetragonal phase's energy over the monoclinic's at 0 K, against the heats of that change in hot HfO2 and ZrO2: 28% too high on 2 values (mark 30%); the change is 98% off. This missed our marks.", "Whether the dopants with which one lab found a high remanent polarisation (Y, La, Sr, Ba, Nd, Sm and Er) favour polar over monoclinic HfO2, at 6.25%, more than those with a low one (Al, Ga, In, Mg, Co and Ni): 42 of 42 pairs go the right way. This met our marks. The order within either group wasn't tested.", "Which way HfO2's phases move with more Y, Sr, Ba, Mg or Ce, against experiment: 5 of 6 go the right way. This met our marks. The wrong one is Mg's.", "Other dopants weren't checked, nor the effects of vacancies or strain.", "VASP's r²SCAN+rVV10 differs by 6% on 23 energies (of 36 meV per formula unit on average).", "In undoped crystals, on 33 energies (of 47 meV per formula unit on average), the differences from the RPA are 6% for r²SCAN+rVV10, 33% for r²SCAN, 13% for PBEsol, 35% for LDA and 50% for HSE06.", "A doped cell's stress-free phases are searched twice, the second time harder. So a lower form may remain.", "Another quasi-random arrangement of the dopants changed 84 energies between phases by 24% on average, and 28 meV per formula unit at most."], "doubts": ["Some of these results are doubtful; see the notes after them."], "energy_over_the_polar_phase_meV_per_formula_unit": {"monoclinic (P2₁/c)": {"r²SCAN+rVV10": -27.6, "r²SCAN": -43.9, "PBEsol": -42.3, "LDA": -31.1, "HSE06": -51.5, "methods_agree_on_the_sign": "yes"}, "antipolar orthorhombic (Pbca)": {"r²SCAN+rVV10": -18.0, "r²SCAN": -16.2, "PBEsol": -15.6, "LDA": -15.4, "HSE06": -14.1, "methods_agree_on_the_sign": "yes"}, "tetragonal (P4₂/nmc)": {"r²SCAN+rVV10": 45.2, "r²SCAN": 45.9, "PBEsol": 41.0, "LDA": 36.4, "HSE06": 41.0, "methods_agree_on_the_sign": "yes"}, "non-polar orthorhombic (Pbcn)": {"r²SCAN+rVV10": 85.4, "r²SCAN": 43.9, "PBEsol": 81.4, "HSE06": 24.2, "methods_agree_on_the_sign": "yes among these, but there is no value in LDA"}}, "lowest_of_these": {"r²SCAN+rVV10": "monoclinic", "r²SCAN": "monoclinic", "PBEsol": "monoclinic", "LDA": "monoclinic", "HSE06": "monoclinic"}, "changes": {"from": "HfO2 with Sr on 3.12% of the cation sites and compensating vacancies on 1.56% of the O sites, stress-free", "the monoclinic (P2₁/c) phase's energy over the polar phase's, in meV per formula unit": {"r²SCAN+rVV10": 3.6, "r²SCAN": 4.3, "PBEsol": 5.1, "LDA": 4.6, "HSE06": 5.5, "methods_agree_on_the_sign": "yes"}, "the antipolar orthorhombic (Pbca) phase's energy over the polar phase's, in meV per formula unit": {"r²SCAN+rVV10": 1.2, "r²SCAN": 0.5, "PBEsol": 0.4, "LDA": 1.7, "HSE06": 0.6, "methods_agree_on_the_sign": "too close to tell"}, "the tetragonal (P4₂/nmc) phase's energy over the polar phase's, in meV per formula unit": {"r²SCAN+rVV10": 0.5, "r²SCAN": 2.3, "PBEsol": 1.6, "LDA": -1.2, "HSE06": 2.6, "methods_agree_on_the_sign": "too close to tell", "note": "In the other case the tetragonal cell has lost many of its eighth bonds."}, "the non-polar orthorhombic (Pbcn) phase's energy over the polar phase's, in meV per formula unit": {"r²SCAN+rVV10": 4.4, "r²SCAN": 5.0, "PBEsol": 4.9, "HSE06": 5.8, "methods_agree_on_the_sign": "yes among these, but there is no value in LDA", "note": "The other case's record lists a doubt on this."}, "the polar phase's gap, in eV": {"r²SCAN+rVV10": -2.2, "r²SCAN": -2.25, "PBEsol": -2.05, "LDA": -2.1, "HSE06": -2.67, "methods_agree_on_the_sign": "yes"}, "the polar phase's last filled and first empty levels, in eV": {"HSE06": [2.67, 0.0]}}, "phases": {"polar orthorhombic (Pca2₁)": {"search": "The last vacancy had 63 distinct sites, and r²SCAN+rVV10 refined 6.", "r²SCAN+rVV10": {"a_b_c_A": [5.239, 5.018, 5.06], "volume_per_cation_site_A3": 33.25, "by_element": {"Sr": {"coordination": 6.2, "bond_A": 2.433, "bader_charge_e": 1.59}, "Hf": {"coordination": 6.6, "bond_A": 2.127, "bader_charge_e": 2.69}, "O": {"coordination": 3.4, "bond_A": 2.128, "bader_charge_e": -1.37}}, "mean_anion_shifts_from_fluorite_A": {"tetragonal_along_a": 0.351, "polar_along_c": 0.284, "antipolar_along_c": 0.288}, "rms_shift_from_the_pure_phase_A": 0.11}, "r²SCAN": {"a_b_c_A": [5.254, 5.031, 5.076]}, "PBEsol": {"a_b_c_A": [5.235, 5.018, 5.059]}, "LDA": {"a_b_c_A": [5.189, 4.977, 5.013]}, "gap_eV": {"r²SCAN+rVV10": 1.96, "r²SCAN": 1.97, "PBEsol": 1.63, "LDA": 1.54, "HSE06": 2.62}, "lowest_sites_found": [{"what": "anion vacancy", "bonded_sites": ["Hf", "Hf", "Hf", "Hf"], "nearest_dopant_A": 5.6, "nearest_vacancy_A": 4.2}, {"what": "anion vacancy", "bonded_sites": ["Hf", "Hf", "Sr"], "nearest_dopant_A": 2.0, "nearest_vacancy_A": 4.2}]}, "monoclinic (P2₁/c)": {"search": "The last vacancy had 63 distinct sites, and r²SCAN+rVV10 refined 6.", "r²SCAN+rVV10": {"a_b_c_A": [5.258, 5.092, 5.196], "angles_deg": [90.0, 90.0, 99.0], "volume_per_cation_site_A3": 34.35, "by_element": {"Sr": {"coordination": 5.1, "bond_A": 2.445, "bader_charge_e": 1.52}, "Hf": {"coordination": 6.5, "bond_A": 2.122, "bader_charge_e": 2.68}, "O": {"coordination": 3.4, "bond_A": 2.125, "bader_charge_e": -1.36}}}, "r²SCAN": {"a_b_c_A": [5.293, 5.117, 5.195], "angles_deg": [90.0, 90.0, 99.2]}, "PBEsol": {"a_b_c_A": [5.269, 5.099, 5.189], "angles_deg": [90.0, 90.0, 99.4]}, "LDA": {"a_b_c_A": [5.212, 5.05, 5.153], "angles_deg": [90.0, 90.0, 99.3]}, "gap_eV": {"r²SCAN+rVV10": 1.34, "r²SCAN": 1.4, "PBEsol": 1.03, "LDA": 0.88, "HSE06": 2.0}, "last_filled_and_first_empty_levels'_shifts_from_the_polar_phase_eV": {"HSE06": [0.81, 0.19]}, "lowest_sites_found": [{"what": "anion vacancy", "bonded_sites": ["Hf", "Hf", "Hf", "Sr"], "nearest_dopant_A": 2.1, "nearest_vacancy_A": 3.0}, {"what": "anion vacancy", "bonded_sites": ["Hf", "Hf", "Sr"], "nearest_dopant_A": 2.1, "nearest_vacancy_A": 3.0}]}, "antipolar orthorhombic (Pbca)": {"search": "The last vacancy had 63 distinct sites, and r²SCAN+rVV10 refined 6.", "r²SCAN+rVV10": {"a_b_c_A": [5.234, 4.996, 5.072], "volume_per_cation_site_A3": 33.16, "by_element": {"Sr": {"coordination": 6.5, "bond_A": 2.468, "bader_charge_e": 1.6}, "Hf": {"coordination": 6.6, "bond_A": 2.126, "bader_charge_e": 2.69}, "O": {"coordination": 3.4, "bond_A": 2.127, "bader_charge_e": -1.37}}}, "r²SCAN": {"a_b_c_A": [5.244, 5.012, 5.088]}, "PBEsol": {"a_b_c_A": [5.23, 4.997, 5.072]}, "LDA": {"a_b_c_A": [5.188, 4.954, 5.026]}, "gap_eV": {"r²SCAN+rVV10": 1.91, "r²SCAN": 1.92, "PBEsol": 1.51, "LDA": 1.42, "HSE06": 2.58}, "last_filled_and_first_empty_levels'_shifts_from_the_polar_phase_eV": {"HSE06": [0.6, 0.56]}, "lowest_sites_found": [{"what": "anion vacancy", "bonded_sites": ["Hf", "Hf", "Hf", "Hf"], "nearest_dopant_A": 4.0, "nearest_vacancy_A": 2.9}, {"what": "anion vacancy", "bonded_sites": ["Hf", "Hf", "Sr"], "nearest_dopant_A": 2.0, "nearest_vacancy_A": 2.9}]}, "tetragonal (P4₂/nmc)": {"search": "The last vacancy had 63 distinct sites, and r²SCAN+rVV10 refined 6.", "r²SCAN+rVV10": {"a_b_c_A": [5.145, 5.079, 5.08], "volume_per_cation_site_A3": 33.18, "by_element": {"Sr": {"coordination": 7.6, "bond_A": 2.518, "bader_charge_e": 1.6}, "Hf": {"coordination": 6.6, "bond_A": 2.134, "bader_charge_e": 2.69}, "O": {"coordination": 3.4, "bond_A": 2.137, "bader_charge_e": -1.37}}, "rms_shift_from_the_pure_phase_A": 0.36, "share_of_Hf_and_Zr_with_eight_bonds_of_those_that_vacancies_allow": 0.34}, "r²SCAN": {"a_b_c_A": [5.164, 5.091, 5.093]}, "PBEsol": {"a_b_c_A": [5.139, 5.079, 5.079]}, "LDA": {"a_b_c_A": [5.086, 5.037, 5.035]}, "gap_eV": {"r²SCAN+rVV10": 1.92, "r²SCAN": 1.95, "PBEsol": 1.53, "LDA": 1.41, "HSE06": 2.62}, "last_filled_and_first_empty_levels'_shifts_from_the_polar_phase_eV": {"HSE06": [0.67, 0.67]}, "lowest_sites_found": [{"what": "anion vacancy", "bonded_sites": ["Hf", "Hf", "Hf", "Hf"], "nearest_dopant_A": 4.3, "nearest_vacancy_A": 4.4}, {"what": "anion vacancy", "bonded_sites": ["Hf", "Hf", "Hf", "Sr"], "nearest_dopant_A": 2.1, "nearest_vacancy_A": 4.4}]}, "non-polar orthorhombic (Pbcn)": {"search": "The last vacancy had 63 distinct sites, and r²SCAN+rVV10 refined 6.", "r²SCAN+rVV10": {"a_b_c_A": [5.667, 4.932, 5.196], "volume_per_cation_site_A3": 36.31, "by_element": {"Sr": {"coordination": 5.8, "bond_A": 2.451, "bader_charge_e": 1.59}, "Hf": {"coordination": 5.7, "bond_A": 2.077, "bader_charge_e": 2.69}, "O": {"coordination": 2.9, "bond_A": 2.079, "bader_charge_e": -1.37}}}, "r²SCAN": {"a_b_c_A": [5.727, 4.921, 5.227]}, "PBEsol": {"a_b_c_A": [5.679, 4.93, 5.196]}, "gap_eV": {"r²SCAN+rVV10": 1.95, "r²SCAN": 1.96, "PBEsol": 1.64, "HSE06": 2.45}, "last_filled_and_first_empty_levels'_shifts_from_the_polar_phase_eV": {"HSE06": [-0.18, -0.35]}, "lowest_sites_found": [{"what": "anion vacancy", "bonded_sites": ["Hf", "Hf", "Hf"], "nearest_dopant_A": 5.7, "nearest_vacancy_A": 4.0}, {"what": "anion vacancy", "bonded_sites": ["Hf", "Hf", "Sr"], "nearest_dopant_A": 2.0, "nearest_vacancy_A": 4.0}]}}, "r²SCAN+rVV10_structure_of_the_polar_phase": {"cell_A": [[10.478, 0.0, 0.0], [0.0, 10.036, 0.0], [0.0, 0.0, 10.119]], "fractional_positions": {"Sr": "0.9991 0.9850 0.9968", "Hf": "0.0186 0.0105 0.4993; 0.9862 0.2401 0.2461; 0.9857 0.2421 0.7509; 0.0168 0.5145 0.0024; 0.0187 0.5044 0.4969; 0.9857 0.7399 0.2575; 0.9883 0.7324 0.7320; 0.2331 0.0120 0.2509; 0.2340 0.0108 0.7514; 0.2625 0.2386 0.9979; 0.2671 0.2405 0.4998; 0.2356 0.5104 0.2495; 0.2349 0.5081 0.7518; 0.2714 0.7450 0.0003; 0.2711 0.7440 0.5009; 0.5185 0.0115 0.9975; 0.5186 0.0121 0.4996; 0.4829 0.2435 0.2486; 0.4841 0.2425 0.7494; 0.5133 0.5060 0.0014; 0.5180 0.5088 0.5003; 0.4839 0.7437 0.2517; 0.4845 0.7431 0.7499; 0.7366 0.0151 0.2468; 0.7355 0.0120 0.7466; 0.7665 0.2445 0.9999; 0.7694 0.2430 0.4995; 0.7350 0.5078 0.2508; 0.7350 0.5100 0.7538; 0.7440 0.7346 0.0187; 0.7656 0.7435 0.5013", "O": "0.1357 0.1497 0.1293; 0.1191 0.1480 0.3761; 0.1329 0.1446 0.6222; 0.1262 0.1583 0.8681; 0.0659 0.4164 0.1814; 0.1861 0.4106 0.4290; 0.0679 0.4129 0.6790; 0.1850 0.4178 0.9349; 0.1341 0.6510 0.1249; 0.1203 0.6448 0.3764; 0.1353 0.6452 0.6225; 0.1108 0.6516 0.8738; 0.0716 0.9081 0.2130; 0.1907 0.9165 0.4446; 0.0618 0.9132 0.6926; 0.1973 0.9052 0.9236; 0.3851 0.1053 0.1231; 0.3702 0.1072 0.3741; 0.3848 0.1071 0.6240; 0.3702 0.1041 0.8739; 0.3188 0.3431 0.1803; 0.4357 0.3405 0.4318; 0.3168 0.3413 0.6809; 0.4334 0.3390 0.9296; 0.3894 0.6083 0.1266; 0.3689 0.6059 0.3754; 0.3849 0.6054 0.6255; 0.3651 0.6075 0.8751; 0.3214 0.8438 0.1804; 0.4378 0.8418 0.4300; 0.3197 0.8402 0.6805; 0.4439 0.8392 0.9309; 0.6293 0.1476 0.1237; 0.6197 0.1458 0.3721; 0.6337 0.1483 0.6228; 0.6153 0.1450 0.8737; 0.5676 0.4152 0.1817; 0.6840 0.4113 0.4326; 0.5683 0.4143 0.6841; 0.6847 0.4153 0.9314; 0.6182 0.6463 0.3719; 0.6355 0.6467 0.6282; 0.6119 0.6451 0.8829; 0.5804 0.8988 0.1681; 0.6865 0.9110 0.4271; 0.5688 0.9117 0.6788; 0.7020 0.9128 0.9290; 0.8721 0.1166 0.1299; 0.8711 0.1030 0.3753; 0.8848 0.1070 0.6227; 0.8580 0.1228 0.8655; 0.8194 0.3458 0.1788; 0.9352 0.3392 0.4278; 0.8167 0.3447 0.6768; 0.9305 0.3545 0.9245; 0.8762 0.6083 0.1246; 0.8670 0.6061 0.3764; 0.8832 0.6000 0.6234; 0.8661 0.6424 0.8785; 0.8281 0.8468 0.1703; 0.9375 0.8342 0.4416; 0.8204 0.8410 0.6823"}}, "notes_on_the_results": {"doubts": ["The cell that is listed as tetragonal is so only on average. It has distorted with the cell's own period, and only 34% of the Hf and Zr that could have eight bonds keep them. An undistorted tetragonal phase would lie higher.", "In LDA, the Pbcn phase relaxed to a structure nearer to the polar phase. It ended 0.10 Å rms from the pure polar phase, with 0 atoms over 0.7 Å from its sites, and 7% of the way to the antipolar phase."]}, "run_times": ["one phase's search with PET-MAD, and its r²SCAN+rVV10 relaxations in our DFT code, 10 runs (95 atoms): 397 to 3,605 s each on 4 vCPUs (AMD EPYC).", "r²SCAN+rVV10 single points in our DFT code with a vacancy on each distinct site, and relaxations with steps from PET-MAD, 5 runs (94 atoms): 2,032 to 6,229 s each on 8 vCPUs (AMD EPYC 9755, Intel Xeon).", "tighter r²SCAN+rVV10 relaxations of the phases in our DFT code, 5 runs (94 atoms): 77 to 196 s each on 8 vCPUs (AMD EPYC 9755, Intel Xeon Platinum 8124M).", "r²SCAN+rVV10 single points in our DFT code, with a search for lower electronic states and Bader charges (94 atoms): 4,650 s on 8 vCPUs (AMD EPYC 9755).", "the phases, bands and saddle relaxed again in r²SCAN, in our DFT code, with steps from PET-MAD (94 atoms): 4,541 s on 8 vCPUs (AMD EPYC 9755).", "tighter r²SCAN relaxations of the phases in our DFT code (94 atoms): 601 s on 8 vCPUs (AMD EPYC 9755).", "r²SCAN single points in our DFT code, with a search for lower electronic states (94 atoms): 1,443 s on 8 vCPUs (AMD EPYC 9755).", "the phases, bands and saddle relaxed again in PBEsol, in our DFT code, with steps from PET-MAD (94 atoms): 2,746 s on 8 vCPUs (AMD EPYC 9755).", "tighter PBEsol relaxations of the phases in our DFT code (94 atoms): 384 s on 8 vCPUs (AMD EPYC 9755).", "PBEsol single points in our DFT code, with a search for lower electronic states (94 atoms): 304 s on 8 vCPUs (AMD EPYC 9755).", "the phases, bands and saddle relaxed again in LDA, in our DFT code, with steps from PET-MAD (94 atoms): 5,366 s on 8 vCPUs (AMD EPYC 9755).", "tighter LDA relaxations of the phases in our DFT code (94 atoms): 196 s on 8 vCPUs (AMD EPYC 9755).", "LDA single points in our DFT code, with a search for lower electronic states (94 atoms): 251 s on 8 vCPUs (AMD EPYC 9755).", "HSE06 single points in our DFT code, with a search for lower electronic states, 2 runs (94 atoms): 85 to 109 s each on one H100.", "r²SCAN+rVV10 single points in our DFT code, with a search for lower electronic states (94 atoms): 327 s on 8 vCPUs (AMD EPYC 9755)."]}